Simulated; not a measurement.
{"formula": "In(OH)3", "space_group": "R-3", "property": "relaxed structure and ground state", "method": {"name": "PBEsol", "program": "dft", "in_general": "The crystal is relaxed with density functional theory in a plane-wave PAW code, using PBEsol, a GGA functional, with spin. DFT starts from a learned potential's guess (PET-MAD or PET-OMat) where that lies near the starting structure, and from the starting structure too where the guess goes far. A few collinear magnetic orders are tried wherever a moment survives, and the relaxation keeps the starting symmetry unless such an order lowers it. All this is at 0 K, for perfectly ordered crystals, without zero-point energy, spin–orbit coupling, a Hubbard U or long-range dispersion forces.", "caveats": ["The real crystal is cubic, with each H in one of two places at random. This is an ordered model of it."]}, "structure": {"cell": {"a": 11.227, "c": 6.812}, "sites": [["In", "3a", 0, 0, 0], ["In", "9e", 0.5, 0, 0], ["O", "18f", 0.0033, 0.1643, 0.1735], ["O", "18f", 0.0555, 0.2737, 0.6098], ["H", "18f", 0.0278, 0.6001, 0.6438], ["H", "18f", 0.08, 0.8814, 0.7365]], "relaxed_in": "PBEsol", "starting_structure": "a calculated one from the Materials Project", "before_relaxation": {"space_group": "R-3", "cell": {"a": 11.299, "c": 6.842}, "sites": [["In", "3a", 0, 0, 0], ["In", "9e", 0.5, 0, 0], ["O", "18f", 0.0059, 0.1628, 0.1761], ["O", "18f", 0.0541, 0.2744, 0.6059], ["H", "18f", 0.0256, 0.6002, 0.6485], ["H", "18f", 0.0758, 0.8808, 0.7379]]}}, "values": {"volume_Å3_per_atom": 8.85, "density_g_per_cm3": 4.44, "formation_energy_eV_per_atom": -1.338, "band_gap_eV": 2.84, "least_direct_gap_eV": 2.96, "magnetic_order": "none"}, "notes_on_the_results": {"notes": ["Relaxed In(OH)₃: space group R-3, 28 atoms in the primitive cell, 8.85 Å³ per atom, 4.44 g/cm³", "Neighbours: In1 has 6 O at 2.18 Å [InO₆ octahedron, angles 87 to 93°]. In2 has 6 O (2 at 2.16, 2 at 2.17 and 2 at 2.20 Å) [InO₆ octahedron, angles 86 to 94°]. O1 has 1 H at 1.02 Å and 2 In at 2.16 and 2.18 Å (In–O–In 132°). O2 has 1 H at 1.01 Å and 2 In at 2.17 and 2.20 Å (In–O–In 130°). H1 has 1 O at 1.01 Å, and faces 1 O at 1.74 Å (O–H···O 175°). H2 has 1 O at 1.02 Å, and faces 1 O at 1.60 Å (O–H···O 173°). The shortest In–In distance is 3.96 Å.", "Formation energy: −1.338 eV per atom, from tetragonal In (space group I4/mmm), O₂ molecules and H₂ molecules.", "Magnetism: no moments survive from a start with parallel spins.", "Band gap (PBEsol): 2.84 eV, indirect, from the zone-boundary point k = (0, 1, 0.5) to Γ. The least direct gap is 2.96 eV, at Γ. Here k is in the reciprocal axes of the conventional cell."]}, "run_times": {"this_calculation": ["The learned potential PET-MAD, first guess at the structure, which DFT may not use (28 atoms): 15 s on 4 vCPUs (AMD EPYC).", "PBEsol single point, 2 runs (28 atoms): 8 s (32 k-points, spin-polarised) and 10 s (175 k-points) on 4 vCPUs (AMD EPYC).", "PBEsol relaxation (28 atoms, 32 k-points, 6 steps): 10 s on 4 vCPUs (AMD EPYC).", "PBEsol single point with band energies, 2 runs (28 atoms, 32 k-points): 5 s (bands at 6 k-points) and 8 s (bands at 41 k-points) on 4 vCPUs (AMD EPYC).", "Together these used 3.7 vCPU-minutes."]}}